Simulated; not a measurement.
{"material": "amorphous SiO₂/largely crystalline HfO₂ with an oxide layer of 75% B and 25% Ti", "family": "dipole layers between amorphous silica and largely crystalline hafnia", "design": {"dopant": "B", "codopant": "Ti", "share": 25}, "added_cations_1e14_per_cm2": {"B": 5.44, "Ti": 1.81}, "method": "Learned potentials made this structure. NEP89 quenched the two films, and PET-MAD relaxed them, and then, with every mass set to 25 u, melted the middle of the stack at 5000 K, held it at 3200 K for 4.5 ps, cooled it to 1400 K in 9 ps and then to 100 K, and relaxed it. r²SCAN at 500 eV (PAW, Γ point, dipole correction) then relaxed it for up to 12 steps, towards 0.12 eV/Å. Atoms tagged 0 stayed where the potentials put them, and those tagged 2 moved as one body. The undoped stacks' and crystalline oxides' values were calculated beforehand in the DFT code, with the same PAW files. A threshold shift is the vacuum step of a blank, which is the same stack with a layer of HfO₂, less this stack's.", "check_against_measurements": "This method missed its check: for six elements, differences between mean shifts were 0.32 V off, where 0.25 was allowed and predicting no change gives 0.44. That supports a large change's direction, and not its size. The other quantities are unchecked. No measured shift was compared for B. Measured with Ti alone, in other stacks: about +0.25 V for 1 nm of its oxide (Maeng et al., Applied Physics Letters 96, 082905, 2010).", "limits": "There is no silicon channel, gate metal or fixed charge, and the layer was put at the interface by hand. The potentials have no explicit long-range electrostatics. PET-MAD's energies favour large dipoles more than r²SCAN's do, so it probably exaggerates differences between layers. The slab's free faces can set its gap. The melt's height is fixed by an assumed volume for each oxide, which the added thickness mostly repeats.", "note": "This is one small glass. Its step scatters from glass to glass by 0.6 to 1.2 V, depending on the layer, so only the mean of many is a prediction. A state's shares are as the DFT code divides it among the atoms, and another division would give other shares.", "zero_of_the_shifts": "The blank only adds HfO₂ to HfO₂, which should shift nothing, yet its vacuum step lies 0.26 ± 0.05 V from that of the stack with no layer, for an unknown cause. So the zero of these shifts is unsure by about that much, and those from the blank were mostly more negative than the measured ones. This layer's mean shift is negative from the blank and positive from the stack with no layer, so the calculation doesn't show which way it moves a threshold.", "threshold_shift_of_all_cells_V": {"mean": -0.088, "standard_error": 0.072, "cells": 128, "mean_from_the_stack_with_no_layer": 0.177}, "r2SCAN": {"vacuum_step_hafnia_less_silica_eV": -0.877, "slab_gap_eV": 3.007, "highest_filled_state_shares": {"Si": 0.0, "O": 0.94, "Hf": 0.06, "B": 0.0, "Ti": 0.0}, "lowest_empty_state_shares": {"Si": 0.01, "O": 0.2, "Hf": 0.03, "B": 0.0, "Ti": 0.75}, "threshold_shift_V": -1.145, "largest_force_left_eV_per_angstrom": 0.105, "dopants": {"B": {"effective_coordination_number": 2.97, "oxygen_bond_angstrom": 1.366, "share_of_its_oxygens_on_Si": 0.53, "share_of_its_oxygens_on_Hf": 0.35}, "Ti": {"effective_coordination_number": 3.61, "oxygen_bond_angstrom": 1.836, "share_of_its_oxygens_on_Si": 0.43, "share_of_its_oxygens_on_Hf": 0.29}}, "Si_O_Si_bridges": 42, "oxygens_on_one_Si": 12, "O_O_bonds": 0}, "structure_from_the_learned_potentials": {"cell_angstrom": [10.5, 10.5, 29.0], "elements": "Si O Si O Si O Si Si O O O Si O Si O O O Si O O O O Si O Si O O O O Si O O O O O O Si Si Si Si Si O O O O O Si O O O O O O O O O Si O O O Si Si O O O Si O Si O O Si Si O O Hf Hf O O Hf O Hf O O O O Hf Hf O Hf O Hf O O Hf O O O O O Hf O Hf O O O O Hf O O O O Hf O O Hf O O Hf Hf O O Hf O Hf Hf O Hf O O O Hf O O O Hf O O O O O O Hf Hf O O B Ti B O O B O O B O O O O O O B O O B Ti", "tags": "010100001111110111111101100110010010111010000111100000100001010011010010121221122121122112221112211121211111221211112211122212121221221222121222111111111111111111111", "positions_angstrom": [[3.743, 9.258, 7.416], [5.307, 3.513, 11.099], [0.996, 9.025, 6.575], [1.173, 2.13, 11.121], [5.669, 6.847, 7.582], [3.729, 0.395, 7.63], [1.188, 6.043, 6.255], [9.689, 3.949, 6.024], [8.86, 9.973, 12.357], [2.826, 7.143, 12.038], [5.855, 5.024, 16.275], [8.683, 0.876, 9.43], [1.263, 7.652, 10.328], [1.382, 3.723, 10.907], [6.398, 7.084, 9.007], [6.942, 4.303, 12.977], [4.757, 8.247, 13.378], [6.151, 4.768, 11.625], [0.25, 4.458, 10.017], [8.43, 9.807, 9.83], [5.25, 6.09, 11.856], [2.413, 0.44, 12.814], [3.985, 4.706, 6.377], [6.737, 9.584, 14.511], [2.24, 0.911, 11.279], [5.349, 4.508, 5.451], [6.988, 3.467, 7.285], [8.853, 1.633, 10.878], [3.681, 1.46, 10.784], [10.188, 5.199, 8.69], [9.614, 4.097, 7.651], [4.713, 0.392, 13.482], [8.946, 6.193, 8.974], [3.477, 3.138, 6.615], [1.329, 4.411, 12.385], [4.702, 2.614, 8.697], [5.688, 9.579, 13.283], [8.043, 4.722, 14.108], [4.148, 2.887, 10.181], [4.295, 1.884, 7.312], [8.677, 1.107, 12.44], [2.595, 9.152, 6.267], [4.532, 5.652, 7.627], [8.241, 4.316, 5.318], [0.747, 9.041, 8.185], [2.854, 3.896, 10.226], [0.46, 5.534, 13.179], [8.031, 7.6, 11.059], [9.473, 4.998, 13.448], [8.18, 1.117, 6.28], [0.695, 7.567, 5.908], [9.844, 1.242, 8.29], [0.072, 10.287, 6.086], [0.232, 5.026, 5.438], [1.719, 10.197, 10.373], [2.716, 5.594, 5.852], [6.854, 4.629, 6.133], [5.634, 1.477, 6.5], [7.288, 1.22, 8.691], [6.41, 9.518, 11.816], [9.772, 1.103, 6.638], [7.927, 9.199, 11.263], [5.046, 8.304, 7.08], [3.22, 8.6, 8.809], [7.279, 5.137, 10.555], [7.665, 6.547, 9.875], [6.85, 6.189, 6.643], [1.751, 8.889, 9.434], [0.929, 5.877, 7.866], [10.278, 2.436, 5.84], [4.201, 6.842, 12.831], [7.044, 1.832, 7.195], [2.274, 0.786, 17.771], [3.033, 2.969, 21.669], [2.3, 2.253, 16.447], [1.784, 6.461, 23.255], [5.888, 4.715, 23.679], [9.25, 2.834, 17.888], [3.01, 10.078, 19.5], [0.638, 4.712, 23.682], [1.785, 2.963, 23.255], [4.299, 1.271, 19.905], [8.283, 2.962, 21.669], [6.764, 4.908, 19.465], [5.876, 1.666, 15.778], [9.696, 8.211, 22.151], [7.035, 2.964, 23.256], [4.666, 3.513, 13.999], [2.872, 2.694, 19.616], [0.64, 8.212, 23.675], [4.447, 8.215, 22.151], [5.562, 9.965, 21.866], [4.353, 6.516, 18.062], [5.264, 4.537, 18.122], [0.73, 4.205, 16.212], [0.64, 1.214, 23.678], [8.282, 6.466, 21.668], [9.504, 1.444, 20.04], [9.268, 6.368, 17.86], [5.536, 8.249, 17.886], [3.081, 4.717, 23.627], [8.087, 6.41, 19.619], [0.31, 6.46, 21.866], [6.923, 7.871, 19.128], [4.21, 8.269, 20.021], [1.869, 8.426, 19.139], [5.703, 1.101, 17.894], [9.588, 7.915, 20.041], [0.313, 2.964, 21.865], [3.031, 9.963, 21.667], [6.639, 9.924, 16.909], [9.697, 4.711, 22.152], [1.3, 3.146, 18.464], [6.186, 7.38, 16.238], [0.183, 1.169, 18.472], [7.0, 0.981, 19.309], [8.332, 1.217, 23.627], [1.784, 9.962, 23.252], [0.053, 7.974, 18.411], [1.627, 1.069, 20.049], [1.304, 6.043, 18.57], [9.698, 1.214, 22.151], [5.889, 1.213, 23.68], [7.033, 6.464, 23.254], [7.949, 2.713, 19.507], [3.082, 8.214, 23.626], [3.006, 6.644, 19.537], [3.081, 1.215, 23.62], [4.419, 9.94, 18.021], [8.329, 4.715, 23.624], [4.447, 4.715, 22.152], [9.456, 4.658, 19.955], [8.332, 8.214, 23.627], [8.281, 9.965, 21.67], [10.382, 4.61, 18.128], [5.561, 2.964, 21.867], [3.032, 6.464, 21.668], [5.89, 8.216, 23.678], [7.999, 3.326, 14.989], [0.308, 9.962, 21.865], [3.836, 4.64, 19.857], [4.449, 1.214, 22.15], [7.035, 9.964, 23.256], [5.561, 6.466, 21.864], [3.907, 2.925, 17.734], [7.201, 10.123, 15.68], [9.321, 1.851, 15.303], [3.378, 0.694, 13.761], [2.833, 4.198, 15.321], [1.225, 5.849, 14.577], [1.546, 7.25, 11.586], [3.958, 5.83, 14.073], [6.494, 2.973, 18.007], [3.895, 4.522, 14.43], [3.038, 1.273, 14.93], [0.362, 1.599, 16.219], [0.458, 6.896, 12.335], [7.531, 6.011, 14.899], [8.355, 0.415, 15.634], [9.75, 1.696, 13.525], [6.489, 6.146, 15.819], [7.206, 1.516, 13.041], [10.23, 9.818, 17.902], [1.576, 4.829, 15.393], [6.199, 2.463, 14.3]]}, "structure_after_r2SCAN": {"cell_angstrom": [10.5, 10.5, 29.0], "elements": "Si O Si O Si O Si Si O O O Si O Si O O O Si O O O O Si O Si O O O O Si O O O O O O Si Si Si Si Si O O O O O Si O O O O O O O O O Si O O O Si Si O O O Si O Si O O Si Si O O Hf Hf O O Hf O Hf O O O O Hf Hf O Hf O Hf O O Hf O O O O O Hf O Hf O O O O Hf O O O O Hf O O Hf O O Hf Hf O O Hf O Hf Hf O Hf O O O Hf O O O Hf O O O O O O Hf Hf O O B Ti B O O B O O B O O O O O O B O O B Ti", "tags": "010100001111110111111101100110010010111010000111100000100001010011010010121221122121122112221112211121211111221211112211122212121221221222121222111111111111111111111", "positions_angstrom": [[3.743, 9.258, 7.416], [5.366, 3.37, 11.076], [0.996, 9.025, 6.575], [1.149, 2.112, 11.053], [5.669, 6.847, 7.582], [3.729, 0.395, 7.63], [1.188, 6.043, 6.255], [9.689, 3.949, 6.024], [8.843, 9.917, 12.332], [2.825, 7.033, 11.987], [5.88, 4.701, 16.113], [8.681, 0.856, 9.431], [1.236, 7.638, 10.348], [1.397, 3.698, 10.884], [6.398, 7.084, 9.007], [6.949, 4.226, 12.937], [4.792, 8.028, 13.331], [6.17, 4.654, 11.578], [0.281, 4.474, 10.012], [8.429, 9.777, 9.797], [5.201, 5.925, 11.778], [2.328, 0.362, 12.735], [3.985, 4.706, 6.377], [6.733, 9.41, 14.398], [2.196, 0.881, 11.221], [5.349, 4.508, 5.451], [6.988, 3.467, 7.285], [8.853, 1.591, 10.887], [3.651, 1.405, 10.748], [10.188, 5.199, 8.69], [9.614, 4.097, 7.651], [4.633, 0.127, 13.31], [8.946, 6.193, 8.974], [3.477, 3.138, 6.615], [1.355, 4.342, 12.378], [4.702, 2.614, 8.697], [5.669, 9.385, 13.191], [8.065, 4.566, 14.069], [4.154, 2.83, 10.186], [4.295, 1.884, 7.312], [8.65, 1.048, 12.447], [2.595, 9.152, 6.267], [4.532, 5.652, 7.627], [8.241, 4.316, 5.318], [0.747, 9.041, 8.185], [2.888, 3.87, 10.248], [0.459, 5.43, 13.18], [8.067, 7.544, 11.049], [9.477, 4.865, 13.387], [8.18, 1.117, 6.28], [0.695, 7.567, 5.908], [9.844, 1.242, 8.29], [0.072, 10.287, 6.086], [0.232, 5.026, 5.438], [1.664, 10.188, 10.311], [2.716, 5.594, 5.852], [6.854, 4.629, 6.133], [5.634, 1.477, 6.5], [7.288, 1.22, 8.691], [6.397, 9.396, 11.73], [9.772, 1.103, 6.638], [7.934, 9.144, 11.224], [5.046, 8.304, 7.08], [3.22, 8.6, 8.809], [7.281, 5.081, 10.509], [7.657, 6.513, 9.869], [6.85, 6.189, 6.643], [1.74, 8.855, 9.432], [0.929, 5.877, 7.866], [10.278, 2.436, 5.84], [4.177, 6.662, 12.78], [7.044, 1.832, 7.195], [2.286, 0.476, 17.647], [2.984, 2.487, 21.439], [2.244, 1.949, 16.299], [1.735, 5.979, 23.026], [5.839, 4.234, 23.449], [9.203, 2.388, 17.547], [2.921, 9.614, 19.292], [0.589, 4.23, 23.452], [1.736, 2.482, 23.026], [4.232, 0.795, 19.701], [8.234, 2.481, 21.44], [6.723, 4.446, 19.3], [5.82, 1.377, 15.615], [9.647, 7.729, 21.921], [6.986, 2.482, 23.026], [4.618, 3.327, 13.893], [2.81, 2.216, 19.404], [0.591, 7.73, 23.446], [4.398, 7.734, 21.921], [5.513, 9.483, 21.636], [4.307, 6.059, 17.867], [5.247, 4.119, 17.939], [0.651, 3.715, 15.939], [0.591, 0.732, 23.448], [8.233, 5.985, 21.439], [9.434, 1.008, 19.77], [9.208, 5.908, 17.63], [5.433, 7.849, 17.73], [3.032, 4.235, 23.398], [8.048, 5.958, 19.394], [0.261, 5.978, 21.636], [6.882, 7.392, 18.881], [4.168, 7.799, 19.779], [1.81, 7.937, 18.968], [5.584, 0.728, 17.768], [9.563, 7.428, 19.803], [0.264, 2.482, 21.635], [2.982, 9.481, 21.438], [6.589, 9.623, 16.803], [9.648, 4.23, 21.922], [1.247, 2.752, 18.275], [5.95, 7.089, 16.0], [0.159, 0.702, 18.252], [6.856, 0.62, 19.215], [8.283, 0.735, 23.397], [1.734, 9.48, 23.023], [0.024, 7.497, 18.17], [1.542, 0.602, 19.87], [1.274, 5.588, 18.258], [9.648, 0.732, 21.922], [5.84, 0.732, 23.451], [6.984, 5.983, 23.024], [7.902, 2.287, 19.286], [3.033, 7.732, 23.396], [2.953, 6.169, 19.315], [3.032, 0.734, 23.391], [4.315, 9.51, 17.811], [8.28, 4.233, 23.394], [4.398, 4.233, 21.922], [9.414, 4.169, 19.703], [8.283, 7.732, 23.398], [8.232, 9.483, 21.44], [10.321, 4.173, 17.896], [5.512, 2.482, 21.637], [2.983, 5.982, 21.439], [5.841, 7.735, 23.448], [7.983, 3.183, 14.95], [0.259, 9.481, 21.636], [3.799, 4.174, 19.651], [4.4, 0.732, 21.92], [6.986, 9.482, 23.027], [5.512, 5.984, 21.634], [3.912, 2.502, 17.564], [7.149, 9.916, 15.594], [9.288, 1.667, 15.397], [3.35, 0.478, 13.645], [2.819, 3.968, 15.275], [1.177, 5.636, 14.628], [1.538, 7.184, 11.587], [3.886, 5.634, 13.999], [6.491, 2.559, 17.777], [3.857, 4.321, 14.35], [3.064, 0.991, 14.853], [0.38, 1.126, 16.079], [0.478, 6.816, 12.376], [7.572, 5.85, 14.883], [8.292, 0.231, 15.597], [9.677, 1.625, 13.567], [6.43, 5.885, 15.682], [7.149, 1.429, 12.979], [10.27, 9.352, 17.683], [1.53, 4.508, 15.291], [6.206, 2.362, 14.28]]}, "run_times": ["melt and quench of 2 cells with the learned potential PET-MAD, 64 runs (165 atoms): 2,406 to 5,073 s each on 4 vCPUs (AMD EPYC, Intel Xeon).", "r²SCAN relaxation, 128 runs (165 atoms): 118 to 1,093 s each on 16 vCPUs (AMD EPYC, Intel Xeon).", "HSE06 single point, 4 runs (165 atoms): 463 to 652 s each on 16 vCPUs (AMD EPYC, Intel Xeon)."]}